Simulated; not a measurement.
{"formula": "Hf4Nb2Al3C3", "space_group": "C2/c", "property": "electric field gradients and quadrupole couplings", "method": {"name": "r²SCAN", "program": "dft", "known_error": "In our tests on 74 crystals, 83 quadrupole couplings of various elements lay typically 10% from the measured ones, and within 25% four times in five, though small ones can be far off."}, "notes": ["The gradients are for atoms at rest. Vzz is the tensor's principal value of largest size. A coupling is the size of eQVzz/h, for the isotope's tabulated quadrupole moment Q (Stone, IAEA, INDC(NDS)-0833, 2021). A site's number counts its element's sites in the structure's order.", "Spin–orbit coupling is left out, which can move the gradients at and beside Hf. In our tests it moved some heavy elements' by next to nothing, and Bi's in Bi₂Se₃ by over half."], "values": {"sites": {"Hf1": {"Vzz_1e21_V_per_m2": 8.55, "asymmetry": 0.2, "isotope": "177Hf", "quadrupole_coupling_size_MHz": 697, "highest_NQR_line_MHz": 149}, "Hf2": {"Vzz_1e21_V_per_m2": 8.54, "asymmetry": 0.22, "isotope": "177Hf", "quadrupole_coupling_size_MHz": 696, "highest_NQR_line_MHz": 148}, "Nb": {"Vzz_1e21_V_per_m2": 3.79, "asymmetry": 0.32, "isotope": "93Nb", "quadrupole_coupling_size_MHz": 29.3, "highest_NQR_line_MHz": 4.85}, "Al1": {"Vzz_1e21_V_per_m2": -4.6, "asymmetry": 0.3, "Vzz_axis": "at 35° to its shortest bond (to Nb)", "isotope": "27Al", "quadrupole_coupling_size_MHz": 16.3, "highest_NQR_line_MHz": 4.81}, "Al2": {"Vzz_1e21_V_per_m2": -4.61, "asymmetry": 0.28, "Vzz_axis": "at 35° to its shortest bond (to Nb)", "isotope": "27Al", "quadrupole_coupling_size_MHz": 16.3, "highest_NQR_line_MHz": 4.82}, "C1": {"Vzz_1e21_V_per_m2": 0.37, "asymmetry": 0.32}, "C2": {"Vzz_1e21_V_per_m2": 0.3, "asymmetry": 0.4}}}, "structure": {"cell": {"a": 9.627, "b": 5.561, "c": 14.499, "beta": 102.78}, "sites": [["Hf", "8f", 0.1139, 0.0809, 0.0915], ["Hf", "8f", 0.2183, 0.0845, 0.4085], ["Nb", "8f", 0.0569, 0.4158, 0.9175], ["Al", "4e", 0, 0.8875, 0.25], ["Al", "8f", 0.152, 0.4312, 0.2493], ["C", "4c", 0.25, 0.25, 0], ["C", "8f", 0.0829, 0.251, 0.5]], "relaxed_in": "r²SCAN", "starting_structure": "a calculated one from the Open Quantum Materials Database"}, "ground_state": {"method": "r²SCAN", "program": "dft", "energy_above_hull_meV_per_atom": 44, "magnetic_order": "none"}, "notes_on_the_results": {"notes": ["By Löwdin's projections, Al1's p orbital along the axis of Vzz holds 1.00 electrons, and the two across it 0.66 each on average; Al2's p orbital along the axis of Vzz holds 1.01 electrons, and the two across it 0.66 each on average. These counts move charge from anions to cations, so they compare only between sites with like neighbours, and to about 0.03 electron. In our tests such counts followed large changes of a gradient, but not always those of about 10%.", "At Hf1, Hf2, Nb, C1 and C2, a coarser mesh of k-points may change the gradient by up to a quarter, or by 0.04 × 10²¹ V/m² where it is small."]}, "run_times": {"this_property": ["r²SCAN single point with electric field gradients, 2 runs (24 atoms): 33 s (576 k-points) and 33 s (243 k-points) on 16 vCPUs.", "r²SCAN single point (24 atoms, 243 k-points): 36 s on 16 vCPUs (Intel Xeon).", "Together these used 27 vCPU-minutes."]}}